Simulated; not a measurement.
{"formula": "C6H11NO4", "space_group": "C2", "property": "relaxed structure and formation energy", "method": {"name": "r²SCAN+rVV10", "program": "dft", "known_error": "On molecular and organic crystals with hydrogen in our tests, none with a Hubbard U, it put 14 formation energies 0.1 eV per atom below their measured enthalpies, and made volumes 5% too small, on average. Its competing phases and elements may have used any of our builds. Put on one zero, their energies agreed within 0.13 meV per atom in nine of ten, but about one magnetic run in fifty ended in another state."}, "notes": ["The hull is built from a list of measured and predicted phases of these elements, in the same method. Most of those were relaxed by a learned potential and then loosely by DFT, which in a few left the potential's cell as it was.", "The formation energy leaves out zero-point energy, which matters with so much hydrogen, and in our tests those of compounds rich in N–H bonds lay 0.06 to 0.19 eV per atom below their measured enthalpies.", "The cohesive energy is relative to free atoms, and not to free molecules.", "An organic compound can lie far above the hull and still keep, since its bonds change only over high barriers.", "The groups are judged by their atoms' distances, and leave out bonds to metals.", "A label such as C1 counts that element's sites, in the structure's order.", "The formation energy is relative to graphite, H₂ molecules, O₂ molecules and N₂ molecules.", "In a crystal of molecules, the gap in r²SCAN+rVV10 was typically 35 to 45% narrower than by G₀W₀ in our tests."], "structure": {"cell": {"a": 10.206, "b": 4.518, "c": 15.824, "beta": 102.1}, "sites": [["C", "4c", 0.051, 0, 0.2739], ["C", "4c", 0.0849, 0.1328, 0.7665], ["C", "4c", 0.1264, 0.1833, 0.3475], ["C", "4c", 0.1524, 0.9762, 0.8496], ["C", "4c", 0.1596, 0.7978, 0.5697], ["C", "4c", 0.2162, 0.6299, 0.1101], ["H", "4c", -0.0049, 0.806, 0.9011], ["H", "4c", 0.0099, 0.1787, 0.9087], ["H", "4c", 0.04, 0.7776, 0.2993], ["H", "4c", 0.0715, 0.3656, 0.7814], ["H", "4c", 0.0581, 0.727, 0.5696], ["H", "4c", 0.1148, -0.0226, 0.2269], ["H", "4c", 0.1205, -0.0432, 0.9757], ["H", "4c", 0.1715, 1.0352, 0.5815], ["H", "4c", 0.1517, 0.1268, 0.721], ["H", "4c", 0.1731, 0.7445, 0.8387], ["H", "4c", 0.1866, 0.7402, 0.5087], ["O", "4c", 0.0764, 0.3548, 0.3906], ["O", "4c", 0.1088, 0.5195, 0.1236], ["O", "4c", 0.2263, 0.863, 0.0689], ["O", "4c", 0.2416, 0.6338, 0.6397], ["N", "4c", 0.0632, -0.0161, 0.9131]], "relaxed_in": "r²SCAN+rVV10", "before_relaxation": {"source": "a measured one from the Crystallography Open Database", "space_group": "C2", "cell": {"a": 10.286, "b": 4.616, "c": 17.111, "beta": 104.99}, "sites": [["C", "4c", 0.053, 0, 0.2636], ["C", "4c", 0.0853, 0.1278, 0.7747], ["C", "4c", 0.1271, 0.1524, 0.339], ["C", "4c", 0.1541, 0.9936, 0.8567], ["C", "4c", 0.1591, 0.7213, 0.572], ["C", "4c", 0.2127, 0.6481, 0.1064], ["H", "4c", 0.004, 0.8842, 0.9025], ["H", "4c", 0.0263, 0.1953, 0.906], ["H", "4c", 0.0425, 0.7978, 0.2761], ["H", "4c", 0.0761, 0.3347, 0.7816], ["H", "4c", 0.0784, 0.6086, 0.5541], ["H", "4c", 0.1066, 0.008, 0.2246], ["H", "4c", 0.1158, 0.0062, 0.9636], ["H", "4c", 0.1362, 0.915, 0.5838], ["H", "4c", 0.1423, 0.0997, 0.7381], ["H", "4c", 0.1714, 0.7879, 0.8494], ["H", "4c", 0.2059, 0.7259, 0.5303], ["O", "4c", 0.0802, 0.3113, 0.3783], ["O", "4c", 0.1091, 0.5495, 0.1225], ["O", "4c", 0.2185, 0.8708, 0.0657], ["O", "4c", 0.2443, 0.5921, 0.6439], ["N", "4c", 0.0662, 0.0227, 0.9128]]}}, "values": {"formation_energy_eV_per_atom": -0.514, "energy_above_hull_meV_per_atom": 137, "cohesive_energy_eV_per_atom": 4.52, "band_gap_eV": 5.11, "gap_is_direct": true, "least_direct_gap_eV": 5.11, "density_g_per_cm3": 1.5, "volume_Å3_per_atom": 8.11, "magnetic_order": "none", "covalent_groups_of_non_metals_per_formula_unit": {"C6H11NO4": 1}, "dimensions_of_bonding": 0, "is_polar": true, "nearest_neighbours_Å": {"H–N": 1.03, "C–H": 1.08, "C–O": 1.21}, "neighbours": {"C1 and C2": "2 H at 1.09 to 1.10 Å (107° apart) and 2 C at 1.50 to 1.52 Å (C–C–C 112 to 113°)", "C3 and C6": "2 O at 1.21 to 1.34 Å (123 to 126° apart) and 1 C at 1.50 to 1.53 Å", "C4": "1 H at 1.09 Å, 1 N at 1.49 Å and 2 C at 1.52 and 1.53 Å", "C5": "3 H (1 at 1.08 and 2 at 1.09 Å) and 1 O at 1.44 Å", "H1 and H7": "1 N at 1.05 Å, facing 1 O at 1.67 to 1.69 Å (N–H···O 170 to 176°)", "H2": "1 N at 1.03 Å, facing 1 O at 1.96 Å (N–H···O 168°)", "H3, H4, H5, H6, H8, H9, H10 and H11": "1 C at 1.08 to 1.10 Å", "O1, O2 and O3": "1 C at 1.21 to 1.26 Å", "O4": "2 C at 1.34 and 1.44 Å (116° apart)", "N": "3 H (1 at 1.03 and 2 at 1.05 Å) and 1 C at 1.49 Å"}, "lowest_mixture_of_other_formulas": [{"formula": "H2O", "space_group": "R-3", "share_of_atoms": 0.409, "formation_energy_eV_per_atom": -1.067, "structure_is_from": "the Materials Project"}, {"formula": "NH3·H2O", "space_group": "Pbca", "share_of_atoms": 0.318, "formation_energy_eV_per_atom": -0.675}, {"formula": "C", "share_of_atoms": 0.273}], "energy_above_that_mixture_meV_per_atom": 137}, "measured": ["Measured at 292 K: a = 10.286 Å, b = 4.616 Å, c = 17.111 Å and β = 104.99° (Wu et al., Acta Crystallographica E, 2005; COD 2207177). The relaxed volume is 9.1% smaller. In the measured cell, the relaxed fractional coordinates put the farthest atom 0.64 Å from its measured place. One C atom's 2 nearest O in the measured crystal lie at a mean of 1.24 Å, and in the relaxed one the same atoms lie at a mean of 1.28 Å. Either the calculation or the measurement may be at fault, since published coordinates are often much less sure than the cell.", "Measured: volume 8.92 Å³/atom (292 K, diffraction)."], "notes_on_the_results": {"notes": ["DFT reaches this structure both by itself and after a learned potential has taken the relaxation's first steps. No distortion of lower symmetry was looked for, except any that an order of spins or orbitals brings, so the crystal may be unstable against one.", "Its volume ends 9% smaller and its cell's c ends 8% shorter than in the measured structure from which it began. The calculation leaves out thermal and zero-point expansion.", "The strongest bonds, judged by their lengths, form separate C₆H₁₁O₄N groups, and the shortest contact between those is H–O at 1.67 Å. Between atoms other than H it is O–N at 2.72 Å.", "Another structure of this formula, in space group P2_1/c, made of separate C₂H₈N and C₄H₃O₄ groups, lies 21 meV per atom above the crystal.", "No moments survive from a start with parallel spins.", "The band gap is direct, at the zone-boundary point k = (1, 0, −0.5). The valence bands are as high at the zone-boundary point k = (1, 0, 0), to within 0.01 eV. Here k is in the reciprocal axes of the conventional cell."]}, "run_times": {"relaxation_and_ground_state": ["The learned potential PET-MAD, first guess at the structure, which DFT may not use (44 atoms): 42 s on 4 vCPUs (AMD EPYC).", "r²SCAN+rVV10 single point, 2 runs (44 atoms, spin-polarised): 7 s (30 k-points) and 12 s (25 k-points) on 16 vCPUs.", "r²SCAN+rVV10 relaxation, 5 runs (44 atoms): from 11 s (15 k-points, 14 steps) to 51 s (30 k-points, 15 steps) on 16 vCPUs, summing to 2.3 min.", "r²SCAN+rVV10 single point with band energies, 2 runs (44 atoms, 30 k-points): 13 s (bands at 64 k-points) and 18 s (bands at 30 k-points) on 16 vCPUs.", "Together these used 52 vCPU-minutes."]}}